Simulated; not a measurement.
{"formula": "NaGaUCl6", "space_group": "P-31c", "property": "electric field gradients and quadrupole couplings", "method": {"name": "r²SCAN+U (U = 1 eV on uranium)", "program": "dft", "known_error": "In our tests on 74 crystals, none a known magnet or with a U, 83 quadrupole couplings lay typically 10% from the measured ones, but small ones can be far off, and in four salts with nearly degenerate d orbitals Fe's Mössbauer splittings were mostly 1.6 to 3 times too large."}, "notes": ["The gradients are for atoms at rest. Vzz is the tensor's principal value of largest size. A coupling is the size of eQVzz/h, for the isotope's tabulated quadrupole moment Q (Stone, IAEA, INDC(NDS)-0833, 2021).", "Spin–orbit coupling is left out, which can move the gradients at and beside U. In our tests it moved some heavy elements' by next to nothing, and Bi's in Bi₂Se₃ by over half.", "The gradients are those of the magnetic state, whose order, uneven filling of the orbitals or slight distortion can give a site a gradient or an asymmetry that the structure's symmetry forbids. Where it makes a site's atoms differ, the largest is given. An NQR line leaves out the hyperfine field of that order, which would split it.", "The remaining notes are on the crystal's structure and ground state.", "The ground state's moments on uranium are the spins alone, without the orbital moments that spin–orbit coupling brings. The real moments on uranium, and their order, may be quite different, or they may vanish.", "In our tests on UO₂, CeO₂ and CeF₃, the gap in r²SCAN+U was about 1 to 3 eV too narrow (against the measured gaps in Chen and Kaltsoyannis, J. Phys. Chem. C 126, 11426, 2022; Lukens et al., Chemical Science, 2023; and Itoh et al., Journal of Luminescence, 2009).", "With spin–orbit coupling a gap in r²SCAN+U is usually too narrow, so it needn't be nearer the real one than the gap without.", "r²SCAN+U can choose the wrong magnetic order, or give one to a crystal that really has none."], "caution": "The crystal's structure or ground state is in some doubt; see the notes after the results.", "structure": {"cell": {"a": 7.027, "c": 12.74}, "sites": [["Na", "2c", "1/3", "2/3", 0.25], ["Ga", "2b", 0, 0, 0], ["U", "2d", "2/3", "1/3", 0.25], ["Cl", "12i", 0.0177, 0.3671, 0.6311]], "relaxed_in": "r²SCAN+U (U = 1 eV on uranium)", "starting_structure": "a calculated one from the Alexandria database"}, "values": {"sites": {"Na": {"Vzz_1e21_V_per_m2": 0.1, "asymmetry": 0.0, "isotope": "23Na", "quadrupole_coupling_size_MHz": 0.251, "highest_NQR_line_MHz": 0.126}, "Ga": {"Vzz_1e21_V_per_m2": 0.13, "asymmetry": 0.0, "isotope": "69Ga", "quadrupole_coupling_size_MHz": 0.538, "highest_NQR_line_MHz": 0.269}, "U": {"Vzz_1e21_V_per_m2": null}, "Cl": {"Vzz_1e21_V_per_m2": 4.35, "asymmetry": 0.76, "Vzz_axis": "at 16° to its shortest bond (to U)", "isotope": "35Cl", "quadrupole_coupling_size_MHz": 8.6, "highest_NQR_line_MHz": 4.7}}}, "ground_state": {"method": "r²SCAN+U", "program": "dft", "energy_above_hull_meV_per_atom": 121, "magnetic_order": "ferromagnetic", "kind_of_order_is_decided_in_this_method": false}, "notes_on_the_results": {"notes": ["In 10²¹ V/m², Vzz comes out as +10.3 (asymmetry 0.00) at U. That isn't given as a value, since the f shell may be partly filled, and this calculation can't be relied on for which of its orbitals are filled.", "By Löwdin's projections, Cl's p orbital along the axis of Vzz holds 1.72 electrons, and the two across it 1.84 each on average. These counts move charge from anions to cations, so they compare only between sites with like neighbours, and to about 0.03 electron. In our tests an imbalance of under 0.2 electron followed the gradient poorly.", "The remaining notes are on the crystal's structure and ground state.", "The magnetic order is undecided, since the lowest states are too close to rank with confidence. The spins lie 7.0 Å or more apart and hardly couple, so they would be paramagnetic at all but the lowest temperatures.", "The gap depends on the order: in r²SCAN+U and on the same k-points, another state, with opposed spins and no net moment, has a gap that is 0.11 eV wider.", "The electrons with a U may settle in several states, and this is the lowest that a search found in this cell."]}, "run_times": {"this_property": ["r²SCAN+U single point with electric field gradients (18 atoms, 75 k-points, spin-polarised): 27 s on 16 vCPUs (Intel Xeon).", "r²SCAN+U single point (18 atoms, 75 k-points, spin-polarised): 12 s on 16 vCPUs (AMD EPYC).", "Together these used 10 vCPU-minutes."]}}